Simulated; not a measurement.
{"formula": "HfZrIr2Sb2", "space_group": "Pm", "property": "Mössbauer parameters", "of": {"nucleus": "121Sb"}, "method": {"name": "r²SCAN", "program": "dft", "known_error": "In our tests its isomer shifts missed 16 measured ones by 0.5 mm/s on average, and its quadrupole couplings missed 83 measured ones of various elements, three of them Sb's, by 10% in the median."}, "notes": ["The parameters are for atoms at rest. Velocities are for the γ ray of 37.13 keV. The coupling is eQVzz, for the ground level's tabulated quadrupole moment Q of −543 mb (Stone, IAEA, INDC(NDS)-0833, 2021). A site's number counts its element's sites in the structure's order.", "The isomer shift is against InSb, from the density at the nucleus by a straight line that is fitted to the measured shifts of 16 sites. In our tests that line put InSb itself at +0.47 mm/s, and not at zero. How well it ranks similar crystals hasn't been tested.", "Spin–orbit coupling is left out, which can move the gradients at and beside Hf, Ir and Sb. In our tests it moved some heavy elements' by next to nothing, and Bi's in Bi₂Se₃ by over half.", "Where the asymmetry is near 1, the signs and Vzz's axis say little.", "The remaining notes are on the crystal's structure and ground state.", "The gap in r²SCAN is typically 20 to 30% too narrow, by our tests.", "With spin–orbit coupling a gap in r²SCAN is usually too narrow, so it needn't be nearer the real one than the gap without."], "caution": "The crystal's structure or ground state is in some doubt; see the notes after the results.", "structure": {"cell": {"a": 8.931, "b": 4.465, "c": 13.396, "beta": 109.47}, "sites": [["Hf", "1a", 0, 0, 0], ["Hf", "1a", 0.2498, 0, 0.5004], ["Hf", "1a", 0.4998, 0, 0], ["Hf", "1b", 0.1252, 0.5, 0.7504], ["Zr", "1a", 0.7504, 0, 0.5006], ["Zr", "1b", 0.3748, 0.5, 0.2501], ["Zr", "1b", 0.6252, 0.5, 0.7506], ["Zr", "1b", 0.8751, 0.5, 0.2501], ["Ir", "1a", 0.1876, 0, 0.8752], ["Ir", "1a", 0.4365, 0, 0.3758], ["Ir", "1a", 0.688, 0, 0.8764], ["Ir", "1a", 0.939, 0, 0.3758], ["Ir", "1b", 0.062, 0.5, 0.1239], ["Ir", "1b", 0.3111, 0.5, 0.625], ["Ir", "1b", 0.5617, 0.5, 0.124], ["Ir", "1b", 0.8143, 0.5, 0.6262], ["Sb", "1a", 0.1249, 0, 0.2499], ["Sb", "1a", 0.3745, 0, 0.7503], ["Sb", "1a", 0.6247, 0, 0.2499], ["Sb", "1a", 0.876, 0, 0.7509], ["Sb", "1b", 0.0008, 0.5, 0.5006], ["Sb", "1b", 0.2498, 0.5, 0.9996], ["Sb", "1b", 0.4996, 0.5, 0.5007], ["Sb", "1b", 0.75, 0.5, 0.0002]], "relaxed_in": "r²SCAN", "starting_structure": "a calculated one from the Open Quantum Materials Database"}, "values": {"sites": {"Sb1": {"isomer_shift_mm_per_s": 2.67, "quadrupole_coupling_mm_per_s": -1.13, "Vzz_1e21_V_per_m2": 2.59, "asymmetry": 0.04, "Vzz_axis": "at 54° to its shortest bond (to Ir)"}, "Sb2": {"isomer_shift_mm_per_s": 2.72, "quadrupole_coupling_mm_per_s": -0.69, "Vzz_1e21_V_per_m2": 1.57, "asymmetry": 0.19, "Vzz_axis": "at 77° to its shortest bond (to Ir)"}, "Sb3": {"isomer_shift_mm_per_s": 2.58, "quadrupole_coupling_mm_per_s": -0.59, "Vzz_1e21_V_per_m2": 1.35, "asymmetry": 0.91, "Vzz_axis": "at 55° to its shortest bond (to Ir)"}, "Sb4": {"isomer_shift_mm_per_s": 2.72, "quadrupole_coupling_mm_per_s": 0.5, "Vzz_1e21_V_per_m2": -1.15, "asymmetry": 0.08, "Vzz_axis": "towards a neighbouring Ir"}, "Sb5": {"isomer_shift_mm_per_s": 2.75, "quadrupole_coupling_mm_per_s": 0.52, "Vzz_1e21_V_per_m2": -1.19, "asymmetry": 0.06, "Vzz_axis": "towards a neighbouring Ir"}, "Sb6": {"isomer_shift_mm_per_s": 2.8, "quadrupole_coupling_mm_per_s": 0.56, "Vzz_1e21_V_per_m2": -1.27, "asymmetry": 0.82, "Vzz_axis": "at 54° to its shortest bond (to Ir)"}, "Sb7": {"isomer_shift_mm_per_s": 2.66, "quadrupole_coupling_mm_per_s": 0.68, "Vzz_1e21_V_per_m2": -1.56, "asymmetry": 0.33, "Vzz_axis": "along c"}, "Sb8": {"isomer_shift_mm_per_s": 2.8, "quadrupole_coupling_mm_per_s": 1.12, "Vzz_1e21_V_per_m2": -2.56, "asymmetry": 0.01, "Vzz_axis": "at 55° to its shortest bond (to Ir)"}}, "mean_isomer_shift_mm_per_s": 2.71}, "ground_state": {"method": "r²SCAN", "program": "dft", "energy_above_hull_meV_per_atom": 0, "magnetic_order": "none"}, "notes_on_the_results": {"notes": ["By Löwdin's projections, Sb1's valence shell holds 1.52 s and 3.63 p electrons, of which the p orbital along the axis of Vzz holds 1.20 electrons, and the two across it 1.21 each on average; Sb2's valence shell holds 1.51 s and 3.62 p electrons, of which the p orbital along the axis of Vzz holds 1.20 electrons, and the two across it 1.21 each on average; Sb8's valence shell holds 1.51 s and 3.60 p electrons, of which the p orbital along the axis of Vzz holds 1.21 electrons, and the two across it 1.20 each on average. These counts move charge from anions to cations, so they compare only between sites with like neighbours, and to about 0.03 electron. In our tests an imbalance of under 0.2 electron followed the gradient poorly. In a few test crystals an s electron was worth about −19 mm/s of shift, and a p electron +1.", "The remaining notes are on the crystal's structure and ground state.", "The ground state's band edges weren't searched for again with spin–orbit coupling, so its gap with that may be too wide."]}, "run_times": {"this_property": ["r²SCAN single point with electric field gradients (24 atoms, 72 k-points): 40 s on 16 vCPUs (AMD EPYC).", "r²SCAN single point (24 atoms, 72 k-points): 52 s on 16 vCPUs (AMD EPYC).", "Together these used 25 vCPU-minutes."]}}